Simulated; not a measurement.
{"formula": "La2Cu2Sn3", "space_group": "Cmcm", "property": "Bader charges", "method": {"name": "r²SCAN, with Bader's analysis of the density", "program": "our DFT code", "known_error": "In our tests on over 100 crystals, our DFT code's and VASP's mean charges of an element differed by 0.01 e in the median, and by about 0.3 e at most, in perchlorates, where our DFT code's match a calculation with all the electrons."}, "notes": ["Sites are numbered by element in the order of the structure's list, and are given only where an element's atoms differ by 0.05 e or more.", "A Bader charge is not an oxidation state: in a salt it's usually smaller, and in an alloy it also counts how the atoms share the space.", "Our own script averages the atoms' charges, and gives any maximum of the density on a bond between two like atoms of a non-metal or metalloid to those atoms.", "Electrons between the atoms, as in an electride, count as an atom's unless the density has a maximum there.", "The values leave out spin–orbit coupling."], "values": {"mean_charges_e": {"La": 1.4, "Cu": -0.27, "Sn": -0.75}, "charges_of_unlike_sites_e": {"La1": 1.36, "La2": 1.44, "Sn1": -0.54, "Sn2": -0.86}, "mean_basin_volumes_Å3": {"La": 23.9, "Cu": 17.0, "Sn": 29.5}}, "structure": {"cell": {"a": 4.737, "b": 19.938, "c": 7.212}, "sites": [["La", "4c", 0, 0.0468, 0.25], ["La", "4c", 0, 0.8362, 0.25], ["Cu", "8f", 0, 0.3061, 0.5705], ["Sn", "4c", 0, 0.2205, 0.25], ["Sn", "8f", 0, 0.4305, 0.0534]], "relaxed_in": "r²SCAN", "starting_structure": "a calculated one from the Alexandria database"}, "ground_state": {"method": "r²SCAN", "program": "our DFT code", "energy_above_hull_meV_per_atom": 28, "magnetic_order": "none"}, "run_times": {"this_property": ["Our DFT code, r²SCAN single point with Bader charges (14 atoms, 288 k-points): 26 s on 16 vCPUs (AMD EPYC)."]}}